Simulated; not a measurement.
{"formula": "CoIn2SnO6", "space_group": "R3", "property": "magnetic ground state among collinear orders", "method": {"name": "r²SCAN+U (U = 2.3 eV on Co)", "program": "dft", "known_error": "On oxides and halides with a U in our tests, it told rightly whether a magnet has a net moment or is an antiferromagnet in 158 of 184, missed measured ordered moments by 0.3 μB on average, and gave an order to 10 of 11 that really have none."}, "notes": ["The moments are spins alone, and a site's is that within a sphere whose radius is about 0.4 of its atom's shortest bond.", "A label such as O1 counts that element's sites, in the structure's order.", "The values with spin–orbit coupling rest on a further run, with no atom moved and the spins started along c. All the others leave it out.", "In our tests on oxides, the gap in r²SCAN with a U missed measured ones by 0.5 eV on average, and was about as often too wide as too narrow."], "caution": "Some of these results are doubtful; see the notes after them.", "values": {"magnetic_order": "antiferromagnetic", "kind_of_order_is_decided_in_this_method": true, "net_moment_μB_per_formula_unit": 0.0, "site_moments_μB": {"Co": [2.61, -2.61], "O1": [0.03, -0.03]}, "with_spin_orbit": {"sizes_of_spin_moments_μB": {"Co": 2.61}}, "without_it_on_the_same_k_points": {"sizes_of_spin_moments_μB": {"Co": 2.61}}, "list_of_orders": [{"order": "the ground state's order (spins opposed in 2/3 of the Co–Co pairs at 5.40 Å and 2/3 at 5.70 Å)", "energy_meV_per_magnetic_atom": -1.4}, {"order": "spins opposed in 2/3 of the Co–Co pairs at 5.40 Å and 1/3 at 5.70 Å", "energy_meV_per_magnetic_atom": -1.0}, {"order": "spins opposed in none of the Co–Co pairs at 5.40 Å and all at 5.70 Å", "energy_meV_per_magnetic_atom": -0.9}, {"order": "parallel spins", "energy_meV_per_magnetic_atom": 0}]}, "structure": {"cell": {"a": 5.403, "c": 14.303}, "sites": [["Co", "3a", 0, 0, 0], ["In", "3a", 0, 0, 0.2167], ["In", "3a", 0, 0, 0.718], ["Sn", "3a", 0, 0, 0.5067], ["O", "9b", 0.0121, 0.7124, 0.6056], ["O", "9b", 0.0205, 0.3131, 0.1075]], "relaxed_in": "r²SCAN+U (U = 2.3 eV on Co)", "starting_structure": "a calculated one from the Alexandria database"}, "ground_state": {"method": "r²SCAN+U", "program": "dft", "energy_above_hull_meV_per_atom": 26}, "notes_on_the_results": {"notes": ["By their coarse meshes of k-points, the list's energies can be several meV off.", "Spins are opposed in 2/3 of the Co–Co pairs at 5.40 Å and in 2/3 at 5.70 Å. The spins form alternating (012) layers, 3.9 Å apart.", "This is the lowest state found from five collinear starts. The list's distances and energies, per Co, are from rougher runs with fewer k-points, on the structure relaxed from parallel spins. With the full k-points, and relaxed only where that promised a gain, this state lies 1.3 meV per Co below parallel spins. The list leaves out the state without moments, which lies at +2600.", "The electrons with a U may settle in several states, and this is the lowest that a search found in this cell."]}}